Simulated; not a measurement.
{"formula": "NbO2", "space_group": "I4_1/a", "property": "the elastic constants, and the bulk, shear and Young's moduli", "method": {"name": "small strains, starting from the crystal as relaxed in optB88-vdW", "program": "VASP 6.6.1", "run_in": "optB88-vdW", "as_run": ["VASP strained the relaxed crystal, in optB88-vdW."], "in_general": "The cell is strained slightly along each independent direction, its atoms are relaxed, and the elastic constants are read from the stresses, in the ground state's own method and magnetic order. The moduli are Hill's means for a dense polycrystal at 0 K. They say how a perfect crystal gives at first, and nothing of when it yields or breaks. Our DFT code, VASP or ABINIT gives the forces and stresses, and our own scripts fit the constants to them. Outside our DFT code they also relax the atoms, and they correct VASP's stress for its cutoff."}, "notes": ["VASP strained the relaxed crystal, in optB88-vdW."], "structure": {"origin_choice": 2, "cell": {"a": 13.753, "c": 6.043}, "sites": [["Nb", "16f", 0.1138, 0.1239, 0.4743], ["Nb", "16f", 0.1251, 0.3837, 0.2215], ["O", "16f", 0.013, 0.3739, -0.013], ["O", "16f", 0.0266, 0.376, 0.5048], ["O", "16f", 0.1249, 0.0238, 0.7481], ["O", "16f", 0.1253, 0.0129, 0.2575]], "relaxed_in": "optB88-vdW", "starting_structure": "a measured one from the Crystallography Open Database"}, "values": {"bulk_modulus_in_GPa": null, "shear_modulus_in_GPa": null, "Young's_modulus_in_GPa": null}, "notes_on_the_results": {"notes": ["Stiffness: no result. A strained cell's calculation didn't finish."]}, "run_times": {"this_calculation": ["The learned potential PET-OMat, finite-difference Hessian to precondition DFT's relaxation, 4 runs (48 atoms): 25 to 35 s each on 4 vCPUs (AMD EPYC), summing to 2.0 min.", "VASP, optB88-vdW relaxation in a fixed cell for the elastic constants, 2 runs (48 atoms, 8×8×8 k-mesh): 6.2 h (6 steps) and 7.6 h (8 steps) on 32 vCPUs.", "VASP, optB88-vdW relaxation in a fixed cell for the elastic constants, unfinished (48 atoms, 8×8×8 k-mesh): 10 h on 32 vCPUs (AMD EPYC).", "Together these used 762 vCPU-hours."]}}